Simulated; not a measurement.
{"formula": "K2ZrO3", "space_group": "Pnma", "property": "large polarons", "method": {"name": "r²SCAN, by Fröhlich's model and Feynman's solution of it, from the band masses, the Born charges and the vibrations at Γ", "program": "dft", "known_error": "In our tests on six simple semiconductors and halides, the electrons' coupling lay within 20% of the value that follows from measurements in five (listed by Devreese, arXiv:cond-mat/0004497) and was half of it in CuCl (whose measured phonon we took from memory), and holes, edges of d or f bands and compounds of Pb, Bi or Po weren't tested."}, "notes": ["Masses are in electron masses, at the polar phonons' energy from each band edge, and α is the Fröhlich coupling. The model leaves out short-range forces, which can trap a carrier whatever its α.", "The remaining notes are on the crystal's structure and ground state.", "The gap in r²SCAN is typically 20 to 30% too narrow, by our tests."], "structure": {"cell": {"a": 5.882, "b": 10.449, "c": 6.955}, "sites": [["K", "8d", 0.2337, 0.0857, 0.1135], ["Zr", "4c", 0.2774, 0.25, 0.6585], ["O", "4c", 0.3419, 0.25, 0.3899], ["O", "8d", 0.0149, 0.1214, 0.7293]], "relaxed_in": "r²SCAN", "starting_structure": "a measured one from the Crystallography Open Database"}, "values": {"electron_frohlich_coupling": 2.75, "electron_polaron_binding_meV": 147, "electron_polaron_mass_m_e": 0.95, "hole_frohlich_coupling": null, "hole_polaron_binding_meV": null, "hole_polaron_mass_m_e": null, "mean_longitudinal_polar_phonon_meV": 52}, "ground_state": {"method": "r²SCAN", "program": "dft", "energy_above_hull_meV_per_atom": 0, "magnetic_order": "none"}, "notes_on_the_results": {"notes": ["ε∞ is 2.94 and ε₀ is 8.56, and 1/ε∞ − 1/ε₀, as a mean over directions, is 0.221. The longitudinal polar modes that screen most lie between 22 and 91 meV. One mean stands for them only roughly.", "Electrons, at Γ: the conductivity mass is 0.54, and α uses ⟨√m⟩² = 0.54. Summed over the polar modes, α is 2.75, and with a mean phonon of 52 meV the length √(ħ/2mω) is 11.7 Å. The polaron is bound by 147 meV, and its mass is 0.95.", "Holes, at Γ: their bands are flat in some direction, so they have no mass, and the model doesn't apply."]}, "run_times": {"this_property": ["r²SCAN DFPT Γ-point phonons, permittivity and Born charges with their ground state (24 atoms, 24 k-points, further k-points of its own for the field's response): 2.8 min on 4 vCPUs (Intel Xeon 6975P-C).", "r²SCAN single point with band energies (24 atoms, 24 k-points, bands at 56 k-points): 13 s on 16 vCPUs (AMD EPYC).", "Together these used 15 vCPU-minutes."]}}